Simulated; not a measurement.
{"formula": "Na2CmF6", "space_group": "P-3", "property": "orbital make-up of the electronic states", "method": {"name": "r²SCAN, with Löwdin's projections of the states", "program": "our DFT code", "known_error": "In our tests on 61 crystals, our DFT code and VASP agreed within 0.05 eV on a centre and 1 point on a share nine times in ten, but another choice of orbitals often changes a share by 10 to 60% of itself, and typically moves a centre by 0.1 eV, or by 0.3 for an early metal's d and 0.7 for a metal's p."}, "notes": ["Our DFT code projects the states on free atoms' orbitals, made orthogonal by Löwdin's method, and our own script averages over energy, so counts and shares are approximate.", "A shell's centre is the mean energy of the middle 80% of its filled states, over all its element's atoms, and its marks are the means around their 10% and 90% points. Its count includes its share of the bonds, so a formally empty shell has one too.", "What a shell has below the lowest energy that is counted, as in the 2s bands of N, O and F, is left out, so its count can be short.", "Energies are from the valence-band top, and states are counted down to −12 eV. A shell may have gaps between its marks, so its centre is a mean and needn't be a level. Weight in a distant band can pull a mark far out, and the centre too.", "In reality the 5f states of Cm are much changed by spin–orbit coupling and by correlation, which are left out, so their figures are only a rough guide.", "The shares of the highest filled and the lowest empty state are means over any states that are degenerate with them. Those within 0.3 eV can differ, since a flatter band nearby can outweigh that state.", "The rest of the states lies in shells that aren't named, such as most elements' outer s, or in no orbital, as between the atoms. Most metals' empty p shells aren't projected on, so their neighbours' counts and shares take in part of that weight.", "The d shell of Cm is wide enough to take in part of the neighbours' states, so its weight in the filled states can be too high.", "The remaining notes are on the crystal's structure and ground state.", "Nearly all the compounds of Cm from which the hull is built are copies of like elements' compounds, so a missing competing phase is likelier than usual.", "A partly filled 5f shell has several states in r²SCAN, and a calculation can end in one that is up to 0.1 eV per atom above the lowest, with another gap and another ranking of the magnetic orders.", "The ground state's moments on curium are the spins alone, without the orbital moments that spin–orbit coupling brings. The real moments on curium, and their order, may be quite different, or they may vanish.", "r²SCAN puts the filled 5f levels of curium too high and the empty ones too low, so the real gap may be much wider than r²SCAN's, as it was by 1.5 to 2 eV in our tests of three dioxides.", "r²SCAN can choose the wrong magnetic order, or give one to a crystal that really has none."], "values": {"filled_shells": {"Cm 6d": {"electrons_per_atom": 1.1, "centre_eV": -3.0, "lower_mark_eV": -3.6, "upper_mark_eV": -1.7}, "Cm 5f": {"electrons_per_atom": 6.6, "centre_eV": -1.28, "lower_mark_eV": -2.8, "upper_mark_eV": -0.2}, "F 2p": {"electrons_per_atom": 5.6, "centre_eV": -1.92, "lower_mark_eV": -3.3, "upper_mark_eV": -0.8}}, "shares_within_0.3_eV_of_the_valence_band_top_percent": {"Cm 5f": 55, "F 2p": 44, "the rest": 1}, "shares_within_0.3_eV_of_the_conduction_band_bottom_percent": {"Cm 5f": 63, "F 2p": 35, "the rest": 1}, "shares_of_the_highest_filled_state_percent": {"F 2p": 50, "Cm 5f": 49, "the rest": 1}, "shares_of_the_lowest_empty_state_percent": {"Cm 5f": 71, "F 2p": 27, "the rest": 1}, "other_spins_edge_below_the_valence_band_top_eV": 0.73, "other_spins_edge_above_the_conduction_band_bottom_eV": 3.07, "top_and_bottom_have_opposite_spins": false}, "structure": {"cell": {"a": 6.021, "c": 7.085}, "sites": [["Na", "1a", 0, 0, 0], ["Na", "1b", 0, 0, 0.5], ["Na", "2d", "1/3", "2/3", 0.1335], ["Cm", "2d", "1/3", "2/3", 0.6474], ["F", "6g", 0.0723, 0.3879, 0.391], ["F", "6g", 0.0847, 0.3781, 0.8529]], "relaxed_in": "r²SCAN", "starting_structure": "a guess, made by putting other elements into another crystal's structure, with its cell estimated from like compounds, by learned potentials and a fit to DFT's volumes"}, "ground_state": {"method": "r²SCAN", "program": "our DFT code", "energy_above_hull_meV_per_atom": 0, "magnetic_order": "ferromagnetic"}, "run_times": {"this_property": ["Our DFT code, r²SCAN single point with density of states (18 atoms, 144 k-points, 968-point k-mesh for the density of states, spin-polarised): 1.9 min on 16 vCPUs (Intel Xeon)."]}}